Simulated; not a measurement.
{"formula": "CsNaZrCl6", "space_group": "P-31c", "property": "relaxed structure and formation energy", "method": {"name": "r²SCAN+rVV10", "program": "dft"}, "notes": ["A learned potential took the relaxation's first steps, and DFT finished it. No distortion of lower symmetry was looked for, except any that an order of spins or orbitals brings, so the crystal may be unstable against one.", "The hull is built from a list of measured and predicted phases of these elements, in the same method. Most of those were relaxed by a learned potential and then loosely by DFT, which in a few left the potential's cell as it was.", "In our tests the cohesive energies of 22 transition metals missed by 0.4 eV per atom on average, and a compound carries its elements' errors in proportion.", "Our list of phases has no other structure of this formula, so none was compared.", "The gap of a halide in r²SCAN+rVV10 is typically 25 to 35% too narrow, by our tests."], "structure": {"cell": {"a": 6.884, "c": 14.897}, "sites": [["Cs", "2b", 0, 0, 0], ["Na", "2c", "1/3", "2/3", 0.25], ["Zr", "2d", "2/3", "1/3", 0.25], ["Cl", "12i", 0.0301, 0.3864, 0.653]], "relaxed_in": "r²SCAN+rVV10", "before_relaxation": {"source": "a calculated one from the Alexandria database", "space_group": "P-31c", "cell": {"a": 7.12, "c": 14.952}, "sites": [["Cs", "2b", 0, 0, 0], ["Na", "2c", "1/3", "2/3", 0.25], ["Zr", "2d", "2/3", "1/3", 0.25], ["Cl", "12i", 0.0359, 0.3951, 0.6526]]}}, "values": {"formation_energy_eV_per_atom": -2.242, "energy_above_hull_meV_per_atom": 49, "cohesive_energy_eV_per_atom": 3.99, "band_gap_eV": 4.27, "gap_is_direct": true, "least_direct_gap_eV": 4.27, "density_g_per_cm3": 2.5, "volume_Å3_per_atom": 33.97, "magnetic_order": "none", "dimensions_of_bonding": 3, "is_polar": false, "nearest_neighbours_Å": {"Zr–Cl": 2.48, "Na–Cl": 2.75, "Cs–Cl": 3.43}, "neighbours": {"Cs": "6 Cl at 3.43 Å [CsCl₆ octahedron, angles 81 to 99°]", "Na": "6 Cl at 2.75 Å [NaCl₆ octahedron, angles 76 to 95°]", "Zr": "6 Cl at 2.48 Å [ZrCl₆ octahedron, angles 86 to 95°]", "Cl": "1 Zr at 2.48 Å, 1 Na at 2.75 Å and 1 Cs at 3.43 Å"}, "shortest_distances_of_other_pairs_Å": {"Na–Zr": 3.97}, "lowest_mixture_of_other_formulas": [{"formula": "Cs2ZrCl6", "space_group": "Fm-3m", "share_of_atoms": 0.5, "formation_energy_eV_per_atom": -2.402, "structure_is_from": "the Materials Project"}, {"formula": "Na2ZrCl6", "space_group": "Pnnm", "share_of_atoms": 0.5, "formation_energy_eV_per_atom": -2.181, "structure_is_from": "Alexandria"}], "energy_above_that_mixture_meV_per_atom": 49}, "notes_on_the_results": {"notes": ["Through its 6 Cl, Na shares edges with 3 Zr. Through its 6 Cl, Zr shares edges with 3 Na. That count leaves out Cs.", "The formation energy is relative to bcc Cs, bcc Na, ω-Zr (lower in r²SCAN+rVV10 than its usual form) and Cl₂ molecules.", "No moments survive from a start with parallel spins.", "The band gap is direct, at M. The conduction bands are as low at Γ, to within 0.01 eV."], "on_the_method": {"known_error": "On compounds with a large volume per atom in our tests, it missed measured formation enthalpies by 0.06 eV per atom and volumes by 1.7% on average. Its competing phases and elements may have used any of our builds. Put on one zero, their energies agreed within 0.13 meV per atom in nine of ten, but about one magnetic run in fifty ended in another state."}}, "run_times": {"relaxation_and_ground_state": ["The learned potential PET-MAD, first guess at the structure, which DFT may not use (18 atoms): 12 s on 4 vCPUs (AMD EPYC).", "r²SCAN+rVV10 single point, 2 runs (18 atoms): 10 s (75 k-points) and 15 s (32 k-points, spin-polarised) on 16 vCPUs (Intel Xeon).", "r²SCAN+rVV10 relaxation (18 atoms, 32 k-points, 7 steps): 18 s on 16 vCPUs (Intel Xeon).", "r²SCAN+rVV10 single point with band energies, 2 runs (18 atoms, 32 k-points): 7 s (bands at 10 k-points) and 12 s (bands at 29 k-points) on 16 vCPUs (Intel Xeon).", "Together these used 17 vCPU-minutes."]}}